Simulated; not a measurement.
{"formula": "Pb2MgTeO6", "space_group": "Fm-3m", "property": "dielectric response", "method": {"name": "r²SCAN perturbation theory, at 0 K", "program": "dft", "known_error": "In our tests of r²SCAN on salts of Pb or Bi, without spin–orbit coupling, no electronic permittivity under 10 was compared with a measurement."}, "notes": ["The indices and the reflectance, at normal incidence, hold well below the gap and above the vibrations, and the polarisability is by Clausius and Mossotti's relation.", "Tensors have x along a and y in the plane of a and b, and a Born tensor is that of the atom at its site's listed position, with a row for each direction of the field.", "The listed frequencies are harmonic, at Γ and transverse, with each degenerate set given once, and a negative one is imaginary. Stability away from Γ wasn't calculated.", "The remaining notes are on the crystal's structure and ground state.", "The gap in r²SCAN is typically 20 to 30% too narrow, by our tests.", "With spin–orbit coupling a gap in r²SCAN is usually too narrow, so it needn't be nearer the real one than the gap without."], "structure": {"cell": {"a": 7.985}, "sites": [["Pb", "8c", 0.25, 0.25, 0.25], ["Mg", "4a", 0, 0, 0], ["Te", "4b", 0.5, 0.5, 0.5], ["O", "24e", 0.2595, 0, 0]], "relaxed_in": "r²SCAN", "starting_structure": "a measured one from the Crystallography Open Database"}, "values": {"static_permittivity": null, "electronic_permittivity": 5.11, "ionic_permittivity": null, "refractive_index": 2.26, "principal_refractive_indices": [2.261, 2.261, 2.261], "birefringence": 0.0, "reflectance_below_the_gap": 0.15, "electronic_polarisability_Å3_per_formula_unit": 17.6, "static_permittivity_tensor": null, "electronic_permittivity_tensor": [[5.11, 0, 0], [0, 5.11, 0], [0, 0, 5.11]], "born_charges_e": [{"site": "Pb", "mean": 3.88}, {"site": "Mg", "mean": 2.55}, {"site": "Te", "mean": 4.65}, {"site": "O", "mean": -2.49, "tensor": [[-2.61, 0, 0], [0, -2.44, 0], [0, 0, -2.44]]}], "infrared_active_frequencies_cm-1": [-58, 280, 362, 677], "permittivity_that_each_adds": null, "other_optical_frequencies_cm-1": [-105, 40, 250, 352, 589, 769], "highest_polar_longitudinal_frequency_cm-1": 733}, "measured": ["The measured highest Raman-active phonon that isn't an LO mode is 761 cm⁻¹, by Raman scattering (Liegeois-Duyckaerts and Tarte, Spectrochimica Acta Part A, 1974).", "A measured frequency includes anharmonicity, which a harmonic one leaves out, and a mode that the measurement doesn't see can lie higher."], "ground_state": {"method": "r²SCAN", "program": "dft", "energy_above_hull_meV_per_atom": 6, "magnetic_order": "none"}, "notes_on_the_results": {"notes": ["The static permittivity is too unsure to count as a result. A vibration at Γ is imaginary, at 105i cm⁻¹, so in r²SCAN the crystal would distort, unless zero-point motion or heat holds it. The ions' response holds only at a minimum. Moving the atoms along the vibration at 105i cm⁻¹ would lower the space group to I4/m, R-3 or C2/m, or further, depending on how its components are combined. From the electrons and the real vibrations alone, the static permittivity would be 12.1. That leaves out a polar vibration that came out imaginary or at zero, so a real crystal's value may be far higher for a field along that vibration's dipole.", "The lowest optical vibration's kinetic energy is 100% O, and the highest one's 100% O.", "The structure's symmetry forbids piezoelectricity."]}, "run_times": {"this_property": ["r²SCAN DFPT Γ-point phonons, permittivity and Born charges with their ground state (10 atoms, 4×4×4 k-mesh, further k-points of its own for the field's response): 39 s on 4 vCPUs (AMD EPYC)."]}}